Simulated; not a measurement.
{"property": "core-level binding energies and their shifts (XPS)", "surface": "Mo(110), with half a layer of O in threefold hollows (2×1)", "species": "What this step leaves on the surface.", "step": "Dissociative adsorption, on Mo(110), with half a layer of O in threefold hollows (2×1): HfCl₄ dissociates at its bond to Cl", "equation": "HfCl₄ → HfCl₃* + Cl*", "notation": "A star marks what is bound to the surface.", "molecules": ["HfCl₄, hafnium tetrachloride"], "structure_from": "r²SCAN+rVV10 in our DFT code relaxed it, after a search with a learned potential. In that functional the step's energy is -2.98 eV, where a negative one is downhill. That doesn't show that the step occurs, and the product may have lower forms.", "series": ["Core levels after a step on several surfaces: HfCl₄ dissociates at its bond to Cl, changing the surface", "Core levels after a step on Mo(110), with half a layer of O in threefold hollows (2×1): MCl₄ dissociates at its bond to Cl, changing the central atom M", "Core levels after a step on Mo(110), with half a layer of O in threefold hollows (2×1): HfL₄ dissociates at its bond to L, changing the ligand L"], "slab": "The slab was cut from the bulk crystal, with 4 atomic layers. The lowest 2 are held at the bulk's places. Here its cell has 64 Mo, 8 O, Hf and 4 Cl in all, on 1.12 nm², which makes 0.89 of the added species per nm². The pattern of O is borrowed from W(110).", "definition": "A binding energy is the energy that takes one electron out of that atom's core shell, with the other electrons relaxed and the nuclei held, as in the main line of an X-ray photoelectron spectrum (XPS). It counts from the Fermi level. For a shift from a gas, the clean face's work function is added. A shift is this line less the other, so that a positive one is a higher binding energy. Its initial-state part is the change in the depth of the shell's Kohn–Sham level without a hole, and its final-state part is the rest, which is negative where the hole is better screened. Satellites, multiplets and vibrations are left out.", "method": "Plane-wave PAW DFT in VASP 6.6.1, in r²SCAN, RPBE and PBEsol, all on that one structure, with a cutoff of 450 eV, real-space projectors, Gaussian smearing of 0.15 eV, a Γ-centred 3×3 mesh, and the Coulomb kernel cut off across the vacuum. The PAW files are Mo_sv, O, Hf_sv_GW and Cl_GW. Each energy is the difference of two self-consistent total energies, with and without the hole (ΔSCF). The hole is spherical and has no spin, and the rest of the core is frozen. The runs have no spin. The electron goes to the Fermi level. Our own classical correction, for a charge and its mirror image with the calculated dipole, takes out the repulsion of the hole's periodic images. Charges are Bader's, from critic2, and count the hole's own. They're only a rough guide to a shift, since a hole makes its atom's basin swell, and the border between two atoms of one element moves easily. So a species' gain of Bader electrons overstates what the hole draws from the slab, most of all where its atom is bonded to the surface. A bond here is a distance within about 0.4 Å of the sum of two covalent radii.", "scale": "The calculation gives only differences, so each functional is made to match one measured line of each element, which no shift depends on: Hf 4f7/2 at 14.2 eV from the Fermi level in hafnium (as given by the X-Ray Data Booklet); Cl 2p3/2 at 207.39 eV in HCl gas (as given by Beach, 1985); Mo 3d5/2 at 227.9 eV from the Fermi level in molybdenum (as given by the X-Ray Data Booklet); O 1s at 539.9 eV in H2O gas (as given by Ozaki et al., 2016).", "known_errors": "Our lab check was on faces of metals, clean and with atoms or small molecules. r²SCAN missed 19 measured shifts of the substrate's own top atoms by 0.07 eV on average, or 20% of their mean size (RPBE by 0.06 eV and PBEsol by 0.06 eV), and by 0.1 at most, and had the right sign in 15 of the 15 of 0.2 eV or more. It missed 34 binding energies by 0.20 eV on average, or 0.05% (RPBE by 0.26 eV and PBEsol by 0.27 eV), and by 0.7 at most. In a change of those from one species or surface to another it missed by 0.29 eV, or 23% of the changes' mean size. That met our own marks. It had no case like this one, with such a species on this sort of substrate, so these values' errors may be larger. A transition metal's own line in a compound is less sure: r²SCAN missed 6 measured shifts of Ti, Cr, Fe and Co between gases by 0.45 eV on average, or 18% (HSE06 by 0.30 eV). The scale of Hf is set in a metallic crystal, and carries over to other materials less well. On such scales r²SCAN's binding energies of gases were off from measurements by -0.1 to +0.1 eV for Sn, -1.2 to -0.3 eV for Ti, -1.1 to -0.3 eV for Cr, +0.3 to +0.4 eV for Fe and +0.2 to +0.9 eV for Co (at most 0.3%), and no other element was tested. A distance between such a line and another element's has that error too, and shifts between like compounds should be surer. On the molecules by which we chose the PAW files, r²SCAN's shifts differed on average from those of all-electron PySCF, whose whole core relaxes, by 0.04 eV for Hf (2%; 3 molecules; 0.25 eV in the final-state part alone), 0.09 eV for Cl (3%; 7 molecules; 0.03 eV in the final-state part alone), 0.17 eV for Mo (3%; 4 molecules; 0.04 eV in the final-state part alone) and 0.03 eV for O (2%; 8 molecules; 0.05 eV in the final-state part alone). In tests on Al, Cu or Ru, a line moved by 0.02 eV on average and 0.07 at most with the holes twice as far apart, at the same coverage (6 holes, in PBEsol); by 0.01 eV on average and 0.02 at most with a finer k-mesh (6 holes, in PBEsol); by 0.04 eV on average and 0.14 at most with a cutoff of 600 eV and exact projectors (6 holes, in r²SCAN). At the top of a tall species the holes' distance moved one by 0.11 eV. No thicker slab of a metal was tested. No shift of a surface species from a free molecule was checked against measurements, and such a one also has the error of the face's vacuum level. The lines are for this coverage, and include the field of the species in the other cells. In three PBEsol tests outside metals, a quarter of the coverage moved a line by 0.14 to 0.37 eV, or 14 to 27% of the species' change to the vacuum level. A line also depends on its structure: bonds 0.02 Å shorter moved one molecule's Hf 4f by 0.22 eV.", "doubts_on_the_structure": ["Each line's atom is described by its bonds in the structure that was used."], "not_calculated": "The lines of 1 further sort of atom in or beside the species.", "substrate": {"about": "Its own lines are of a hole in a supercell of 64 atoms of the bulk crystal, at the slab's calculated lattice. The scales' crystals have lattices of their own, so even a pure metal's line can differ a little from the one that sets its scale.", "binding_energy_eV": {"Mo 3d5/2": {"r²SCAN": 227.9, "RPBE": 227.9, "PBEsol": 227.9}}, "clean_face's_work_function_eV": {"r²SCAN": 5.09, "RPBE": 4.9, "PBEsol": 5.16}, "work_function_with_the_species_in_r²SCAN_eV": 5.23}, "lines": [{"line": "Hf 4f7/2", "atom": "Hf1", "which_is": "Hf in Cl3Hf, bonded to 3 Cl, and to 2 O and Mo of the surface", "atoms_like_it_with_itself": 1, "bond_lengths_ang": {"Cl": [2.33, 2.45, 2.62], "surface O": [1.96, 2.03], "surface Mo": [3.28]}, "height_over_the_clean_face's_outermost_heavy_atom_ang": 1.4, "binding_energy_eV": {"r²SCAN": 16.31, "RPBE": 16.12, "PBEsol": 16.01}, "shifts": [{"from": "free HfCl4's Hf bonded to 4 Cl", "eV": {"r²SCAN": -2.86, "RPBE": -2.89, "PBEsol": -2.73}, "initial-state_part_in_r²SCAN_eV": -0.34, "final-state_part_in_r²SCAN_eV": -2.52}], "in_r²SCAN": {"bader_charge_without_and_with_the_hole_e": [2.34, 2.2], "species'_gain_of_bader_electrons_with_the_hole": 0.99, "correction_for_the_hole's_images_already_included_eV": -0.01}}, {"line": "Cl 2p3/2", "atom": "Cl2", "which_is": "Cl, bonded to 3 Mo of the surface", "atoms_like_it_with_itself": 1, "bond_lengths_ang": {"surface Mo": [2.48, 2.56, 2.62]}, "height_over_the_clean_face's_outermost_heavy_atom_ang": 0.8, "binding_energy_eV": {"r²SCAN": 198.94, "RPBE": 199.01, "PBEsol": 199.06}, "shifts": [{"from": "free HfCl4's Cl bonded to Hf", "eV": {"r²SCAN": -2.09, "RPBE": -2.12, "PBEsol": -1.92}, "initial-state_part_in_r²SCAN_eV": 0.78, "final-state_part_in_r²SCAN_eV": -2.87}], "in_r²SCAN": {"bader_charge_without_and_with_the_hole_e": [-0.54, -0.03], "species'_gain_of_bader_electrons_with_the_hole": 0.53, "correction_for_the_hole's_images_already_included_eV": -0.01}}, {"line": "Cl 2p3/2", "atom": "Cl3", "which_is": "Cl in Cl3Hf, bonded to Hf, and to 2 Mo of the surface", "atoms_like_it_with_itself": 1, "bond_lengths_ang": {"Hf": [2.62], "surface Mo": [2.61, 2.86]}, "height_over_the_clean_face's_outermost_heavy_atom_ang": 1.3, "binding_energy_eV": {"r²SCAN": 198.8, "RPBE": 198.82, "PBEsol": 198.85}, "shifts": [{"from": "free HfCl4's Cl bonded to Hf", "eV": {"r²SCAN": -2.23, "RPBE": -2.31, "PBEsol": -2.13}, "initial-state_part_in_r²SCAN_eV": 0.37, "final-state_part_in_r²SCAN_eV": -2.6}], "in_r²SCAN": {"bader_charge_without_and_with_the_hole_e": [-0.64, -0.04], "species'_gain_of_bader_electrons_with_the_hole": 0.53, "correction_for_the_hole's_images_already_included_eV": -0.02}}, {"line": "Cl 2p3/2", "atom": "Cl4", "which_is": "Cl in Cl3Hf, bonded to Hf, and to Mo of the surface", "atoms_like_it_with_itself": 1, "bond_lengths_ang": {"Hf": [2.45], "surface Mo": [2.59]}, "height_over_the_clean_face's_outermost_heavy_atom_ang": 1.4, "binding_energy_eV": {"r²SCAN": 199.13, "RPBE": 199.15, "PBEsol": 199.17}, "shifts": [{"from": "free HfCl4's Cl bonded to Hf", "eV": {"r²SCAN": -1.9, "RPBE": -1.97, "PBEsol": -1.82}, "initial-state_part_in_r²SCAN_eV": 0.55, "final-state_part_in_r²SCAN_eV": -2.45}], "in_r²SCAN": {"bader_charge_without_and_with_the_hole_e": [-0.62, -0.03], "species'_gain_of_bader_electrons_with_the_hole": 0.53, "correction_for_the_hole's_images_already_included_eV": -0.02}}, {"line": "Cl 2p3/2", "atom": "Cl5", "which_is": "Cl in Cl3Hf, bonded to Hf", "atoms_like_it_with_itself": 1, "bond_lengths_ang": {"Hf": [2.33]}, "height_over_the_clean_face's_outermost_heavy_atom_ang": 3.6, "binding_energy_eV": {"r²SCAN": 199.01, "RPBE": 199.06, "PBEsol": 199.03}, "shifts": [{"from": "free HfCl4's Cl bonded to Hf", "eV": {"r²SCAN": -2.02, "RPBE": -2.07, "PBEsol": -1.96}, "initial-state_part_in_r²SCAN_eV": -0.31, "final-state_part_in_r²SCAN_eV": -1.71}], "in_r²SCAN": {"bader_charge_without_and_with_the_hole_e": [-0.61, 0.05], "species'_gain_of_bader_electrons_with_the_hole": 0.65, "correction_for_the_hole's_images_already_included_eV": -0.2}}, {"line": "Mo 3d5/2", "atom": "Mo6", "which_is": "surface Mo bonded to 10 Mo, and to Cl and Hf of the species", "atoms_like_it_with_itself": 1, "bond_lengths_ang": {"Mo": "2.53 to 3.29", "species Cl": [2.59], "species Hf": [3.28]}, "height_over_the_clean_face's_outermost_heavy_atom_ang": -1.1, "binding_energy_eV": {"r²SCAN": 227.74, "RPBE": 227.73, "PBEsol": 227.73}, "shifts": [{"from": "the substrate's own line", "eV": {"r²SCAN": -0.15, "RPBE": -0.17, "PBEsol": -0.16}, "initial-state_part_in_r²SCAN_eV": -0.03, "final-state_part_in_r²SCAN_eV": -0.12}], "in_r²SCAN": {"bader_charge_without_and_with_the_hole_e": [0.16, -0.27], "correction_for_the_hole's_images_already_included_eV": 0.0}}, {"line": "O 1s", "atom": "O7", "which_is": "surface O bonded to 2 Mo, and to Hf of the species", "atoms_like_it_with_itself": 1, "bond_lengths_ang": {"Mo": [2.08, 2.16], "species Hf": [1.96]}, "height_over_the_clean_face's_outermost_heavy_atom_ang": 0.5, "binding_energy_eV": {"r²SCAN": 530.39, "RPBE": 530.43, "PBEsol": 530.64}, "in_r²SCAN": {"bader_charge_without_and_with_the_hole_e": [-1.18, -0.78], "correction_for_the_hole's_images_already_included_eV": -0.01}}, {"line": "Mo 3d5/2", "atom": "Mo8", "which_is": "surface Mo bonded to O and 10 Mo, and to Cl of the species", "atoms_like_it_with_itself": 3, "bond_lengths_ang": {"O": [2.06], "Mo": "2.61 to 3.23", "species Cl": [2.62]}, "height_over_the_clean_face's_outermost_heavy_atom_ang": -1.1, "binding_energy_eV": {"r²SCAN": 228.1, "RPBE": 228.05, "PBEsol": 228.06}, "shifts": [{"from": "the substrate's own line", "eV": {"r²SCAN": 0.2, "RPBE": 0.16, "PBEsol": 0.16}, "initial-state_part_in_r²SCAN_eV": 0.35, "final-state_part_in_r²SCAN_eV": -0.15}], "in_r²SCAN": {"bader_charge_without_and_with_the_hole_e": [0.51, 0.06], "range_of_the_like_atoms'_initial-state_shifts_from_this_one_eV": [-0.09, 0.05], "correction_for_the_hole's_images_already_included_eV": 0.0}}, {"line": "Mo 3d5/2", "atom": "Mo9", "which_is": "surface Mo bonded to 2 O and 10 Mo, and to Cl of the species", "atoms_like_it_with_itself": 2, "bond_lengths_ang": {"O": [2.03, 2.08], "Mo": "2.60 to 3.20", "species Cl": [2.86]}, "height_over_the_clean_face's_outermost_heavy_atom_ang": -1.1, "binding_energy_eV": {"r²SCAN": 228.28, "RPBE": 228.24, "PBEsol": 228.24}, "shifts": [{"from": "the substrate's own line", "eV": {"r²SCAN": 0.38, "RPBE": 0.34, "PBEsol": 0.34}, "initial-state_part_in_r²SCAN_eV": 0.46, "final-state_part_in_r²SCAN_eV": -0.08}], "in_r²SCAN": {"bader_charge_without_and_with_the_hole_e": [0.68, 0.21], "range_of_the_like_atoms'_initial-state_shifts_from_this_one_eV": [0.0, 0.14], "correction_for_the_hole's_images_already_included_eV": 0.0}}], "agreement_of_the_functionals": {"shifts_whose_sign_they_agree_on": 8, "shifts_whose_sign_they_disagree_on": 0, "their_mean_span": "0.11 eV, or 8% of the shifts' mean size"}, "clean_face's_top_atoms'_binding_energies_in_r²SCAN_eV": ["O bonded to 3 Mo, 0.0 Å deep: 530.12", "Mo bonded to 2 O and 10 Mo, 1.1 Å deep: 228.29", "Mo bonded to O and 10 Mo, 1.2 Å deep: 228.05", "Mo bonded to 14 Mo, 3.4 Å deep: 228.01"], "structure": {"about": "In Å, with z along the outward normal. The atoms with lines are numbered, and the rest of the species and the slab's nearest atoms follow.", "cell_ang": [[10.891, 0.0, 0.0], [-3.63, 10.268, 0.0], [0.0, 0.0, 22.0]], "atoms": ["Hf1 0.00 0.00 0.00", "Cl2 1.83 4.15 -0.61", "Cl3 -2.48 0.83 -0.19", "Cl4 -0.94 -2.26 -0.03", "Cl5 0.55 0.67 2.16", "Mo6 -0.71 -1.89 -2.59", "O7 1.60 -0.64 -0.92", "Mo8 2.05 5.87 -2.57", "Mo9 -4.08 0.61 -2.56", "O -5.49 1.55 -1.45", "O 0.07 1.58 -1.28", "O 3.57 6.69 -1.46", "Mo 2.27 -1.85 -2.48", "O -4.68 -1.07 -1.50", "Mo 1.36 0.66 -2.62", "Mo 3.09 3.26 -2.55", "Mo -3.24 -1.99 -2.60", "Mo 0.40 3.26 -2.54", "Mo -1.48 0.67 -2.59", "Mo -0.55 5.82 -2.57", "Mo -1.42 -3.18 -4.82", "Mo 1.16 8.40 -2.64", "Mo 1.30 4.53 -4.80", "Mo -5.04 -0.63 -4.79", "Mo 0.29 -4.42 -2.62", "Mo -4.98 3.18 -2.59", "Mo 3.12 7.09 -4.79", "Mo 0.41 -0.61 -4.74", "Mo -3.22 1.94 -4.83", "O -6.32 4.11 -1.42", "Mo -6.93 0.80 -2.64", "Mo 4.95 5.71 -2.59", "O 1.65 -3.50 -1.44"]}, "run_times": ["the ground state of a slab in VASP, in PBEsol and then RPBE and then r²SCAN (77 atoms): 3,556 s on 16 vCPUs (AMD EPYC).", "a core hole of a slab in VASP, in PBEsol and then RPBE and then r²SCAN, 9 runs (77 atoms): 2,368 to 4,743 s each on 16 vCPUs (AMD EPYC, Intel Xeon)."]}